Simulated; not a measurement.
{"material": "amorphous Ti₀.₉Ga₀.₁O₁.₉₅ on 4H-SiC", "family": "amorphous insulators on GaN and silicon carbide", "design": {"channel": "4H-SiC", "host": "Ti", "guest": "Ga", "share": 0.1, "nitrogen": 0}, "what": "one periodic stack of amorphous Ti₀.₉Ga₀.₁O₁.₉₅ and 4H-SiC(0001), with two interfaces", "formula": "Ga4Ti31C120H24O80Si120", "method": "Quenched from the melt with the learned potential PET-MAD, and partly relaxed in r²SCAN with the channel's inner planes held. The barriers use this stack's line-up, HSE06 edges for the channel, and dielectric-dependent PBE0 edges for the vibrating glass. The channel is two mirrored halves, whose backs are capped with hydrogen and face each other across a gap.", "check_against_measurements": {"summary": "Barriers for holes were compared with 18 photoemission values from three groups, mostly of simple oxides on GaN. A change of insulator within one group's values was 0.63 eV off, against 1.03 eV for predicting no change, but among the metal oxides alone it was hardly better than predicting no change. Barriers for electrons failed the same check (1.6 eV off, no better than no change), and oxynitrides, the interface's own dipole and the other properties are unchecked.", "properties": {"barrier for holes": {"bar": "missed, with an error in a change of 0.63 eV, where 0.5 was allowed and predicting no change gives 1.03", "least_change_taken_as_resolved": "0.65 eV"}}, "failed": {"barrier for electrons": "an error in a change of 1.63 eV, against a bar of 0.50 and 1.60 for predicting no change"}}, "known_limit": "Against 12 measured cases on GaN and SiC, ten of this method's conduction edges were within about 0.8 eV, as often high as low. MgO's was about 3 eV too low, and that of an oxide of Al and Ti 1.5 eV too high. So a change in the barrier for electrons between insulators was no better than predicting none.", "caveats": ["By our own rule, a cell is partly crystallised if its cations' strongest Bragg peak is over half a perfect crystal's. Glassy ones have 0.15 to 0.4 of it, and some lie between.", "The hybrid's gaps of these glasses can miss those of real films by about 2 eV either way. Silica's is 9.9 eV against a measured 8.9 (Afanas'ev and Stesmans, 2000), and MgO's barriers on GaN are 2.3 eV for holes and 0.1 for electrons, against a measured 1.2 and 2.8 (Supardan and colleagues, 2019)."], "quench_ps": 13.8, "partly_crystallised": false, "strongest_bragg_peak_of_the_cations": 0.216, "barriers_ev": {"electrons": -0.442, "holes": 2.077}, "r2scan_gap_at_one_k_point_ev": 1.692, "largest_force_left_ev_angstrom": 0.041, "structure_from_learned_potential": {"lattice_angstrom": [[9.228, 5.328, 0.0], [-9.228, 5.328, 0.0], [0.0, 0.0, 45.094]], "sites_fractional": [["Si", 0.9964, 0.499, 0.6082], ["Si", 0.1724, 0.8406, 0.6098], ["Si", 0.0055, 0.002, 0.6083], ["Si", 0.1651, 0.335, 0.608], ["Si", 0.3344, 0.6691, 0.6082], ["Si", 0.3335, 0.1729, 0.6057], ["Si", 0.5021, 0.5015, 0.6075], ["Si", 0.6705, 0.8348, 0.6073], ["Si", 0.503, 0.0026, 0.6074], ["Si", 0.6635, 0.3329, 0.6072], ["Si", 0.8325, 0.6646, 0.6089], ["Si", 0.8328, 0.167, 0.6074], ["C", 0.1663, 0.6692, 0.5954], ["C", 0.3359, 0.0039, 0.5939], ["C", 0.1657, 0.1695, 0.5929], ["C", 0.3341, 0.5018, 0.5946], ["C", 0.5022, 0.8344, 0.5937], ["C", 0.5005, 0.3361, 0.5927], ["C", 0.6687, 0.668, 0.5939], ["C", 0.8371, 0.0014, 0.594], ["C", 0.6672, 0.1683, 0.5934], ["C", 0.8316, 0.4999, 0.5937], ["C", 0.0015, 0.8322, 0.5952], ["C", 0.9993, 0.3346, 0.5939], ["Si", 0.1663, 0.6674, 0.5526], ["Si", 0.3335, 0.0003, 0.552], ["Si", 0.166, 0.1671, 0.5516], ["Si", 0.3334, 0.5003, 0.5523], ["Si", 0.5003, 0.8333, 0.5519], ["Si", 0.5002, 0.3339, 0.5514], ["Si", 0.6672, 0.6669, 0.552], ["Si", 0.8342, 0.0002, 0.5521], ["Si", 0.6667, 0.1669, 0.5518], ["Si", 0.833, 0.5001, 0.552], ["Si", 0.0003, 0.8327, 0.5526], ["Si", 0.9997, 0.3334, 0.5521], ["C", 0.1667, 0.5, 0.538], ["C", 0.3333, 0.8333, 0.538], ["C", 0.1667, 1.0, 0.538], ["C", 0.3333, 0.3333, 0.538], ["C", 0.5, 0.6667, 0.538], ["C", 0.5, 0.1667, 0.538], ["C", 0.6667, 0.5, 0.538], ["C", 0.8333, 0.8333, 0.538], ["C", 0.6667, 1.0, 0.538], ["C", 0.8333, 0.3333, 0.538], ["C", 0.0, 0.6667, 0.538], ["C", 0.0, 0.1667, 0.538], ["Si", 0.1667, 0.5, 0.496], ["Si", 0.3333, 0.8333, 0.496], ["Si", 0.1667, 1.0, 0.496], ["Si", 0.3333, 0.3333, 0.496], ["Si", 0.5, 0.6667, 0.496], ["Si", 0.5, 0.1667, 0.496], ["Si", 0.6667, 0.5, 0.496], ["Si", 0.8333, 0.8333, 0.496], ["Si", 0.6667, 1.0, 0.496], ["Si", 0.8333, 0.3333, 0.496], ["Si", 0.0, 0.6667, 0.496], ["Si", 0.0, 0.1667, 0.496], ["C", 0.1667, 0.6667, 0.4821], ["C", 0.3333, 0.0, 0.4821], ["C", 0.1667, 0.1667, 0.4821], ["C", 0.3333, 0.5, 0.4821], ["C", 0.5, 0.8333, 0.4821], ["C", 0.5, 0.3333, 0.4821], ["C", 0.6667, 0.6667, 0.4821], ["C", 0.8333, 0.0, 0.4821], ["C", 0.6667, 0.1667, 0.4821], ["C", 0.8333, 0.5, 0.4821], ["C", 0.0, 0.8333, 0.4821], ["C", 0.0, 0.3333, 0.4821], ["Si", 0.1667, 0.6667, 0.4402], ["Si", 0.3333, 0.0, 0.4402], ["Si", 0.1667, 0.1667, 0.4402], ["Si", 0.3333, 0.5, 0.4402], ["Si", 0.5, 0.8333, 0.4402], ["Si", 0.5, 0.3333, 0.4402], ["Si", 0.6667, 0.6667, 0.4402], ["Si", 0.8333, 0.0, 0.4402], ["Si", 0.6667, 0.1667, 0.4402], ["Si", 0.8333, 0.5, 0.4402], ["Si", 0.0, 0.8333, 0.4402], ["Si", 0.0, 0.3333, 0.4402], ["C", 1.0, 0.5, 0.4264], ["C", 0.1667, 0.8333, 0.4264], ["C", 0.0, 0.0, 0.4264], ["C", 0.1667, 0.3333, 0.4264], ["C", 0.3333, 0.6667, 0.4264], ["C", 0.3333, 0.1667, 0.4264], ["C", 0.5, 0.5, 0.4264], ["C", 0.6667, 0.8333, 0.4264], ["C", 0.5, 1.0, 0.4264], ["C", 0.6667, 0.3333, 0.4264], ["C", 0.8333, 0.6667, 0.4264], ["C", 0.8333, 0.1667, 0.4264], ["Si", 1.0, 0.5, 0.3844], ["Si", 0.1667, 0.8333, 0.3844], ["Si", 0.0, 0.0, 0.3844], ["Si", 0.1667, 0.3333, 0.3844], ["Si", 0.3333, 0.6667, 0.3844], ["Si", 0.3333, 0.1667, 0.3844], ["Si", 0.5, 0.5, 0.3844], ["Si", 0.6667, 0.8333, 0.3844], ["Si", 0.5, 1.0, 0.3844], ["Si", 0.6667, 0.3333, 0.3844], ["Si", 0.8333, 0.6667, 0.3844], ["Si", 0.8333, 0.1667, 0.3844], ["C", 0.1667, 0.6667, 0.3704], ["C", 0.3333, 0.0, 0.3704], ["C", 0.1667, 0.1667, 0.3704], ["C", 0.3333, 0.5, 0.3704], ["C", 0.5, 0.8333, 0.3704], ["C", 0.5, 0.3333, 0.3704], ["C", 0.6667, 0.6667, 0.3704], ["C", 0.8333, 0.0, 0.3704], ["C", 0.6667, 0.1667, 0.3704], ["C", 0.8333, 0.5, 0.3704], ["C", 0.0, 0.8333, 0.3704], ["C", 0.0, 0.3333, 0.3704], ["H", 0.1667, 0.6667, 0.3467], ["H", 0.3333, 0.0, 0.3467], ["H", 0.1667, 0.1667, 0.3467], ["H", 0.3333, 0.5, 0.3467], ["H", 0.5, 0.8333, 0.3467], ["H", 0.5, 0.3333, 0.3467], ["H", 0.6667, 0.6667, 0.3467], ["H", 0.8333, 0.0, 0.3467], ["H", 0.6667, 0.1667, 0.3467], ["H", 0.8333, 0.5, 0.3467], ["H", 0.0, 0.8333, 0.3467], ["H", 0.0, 0.3333, 0.3467], ["Si", 0.0, 0.5023, 0.0005], ["Si", 0.1646, 0.8348, 0.0004], ["Si", 0.9993, 0.0029, 0.9998], ["Si", 0.1622, 0.334, 0.0], ["Si", 0.335, 0.6732, 0.9991], ["Si", 0.3347, 0.1733, 0.9989], ["Si", 0.5003, 0.5018, 0.9998], ["Si", 0.6636, 0.8346, 0.0], ["Si", 0.5033, 0.0034, 0.0004], ["Si", 0.663, 0.3332, 0.9998], ["Si", 0.8296, 0.6707, 0.9993], ["Si", 0.8323, 0.1709, 0.9999], ["C", 0.1667, 0.669, 0.0138], ["C", 0.3337, 0.0036, 0.0126], ["C", 0.1668, 0.1693, 0.0136], ["C", 0.3321, 0.5025, 0.0125], ["C", 0.4996, 0.8363, 0.0146], ["C", 0.4997, 0.3363, 0.0143], ["C", 0.6642, 0.6689, 0.0143], ["C", 0.8315, 0.0026, 0.0132], ["C", 0.667, 0.1699, 0.0145], ["C", 0.8317, 0.5026, 0.0127], ["C", 0.9984, 0.8351, 0.0138], ["C", 0.9979, 0.3351, 0.0147], ["Si", 0.1669, 0.667, 0.0557], ["Si", 0.3335, 0.0009, 0.0553], ["Si", 0.167, 0.1672, 0.0555], ["Si", 0.3333, 0.5006, 0.0552], ["Si", 0.5, 0.8337, 0.056], ["Si", 0.4999, 0.3338, 0.0558], ["Si", 0.6662, 0.6669, 0.0558], ["Si", 0.8328, 0.0005, 0.0555], ["Si", 0.6669, 0.1673, 0.056], ["Si", 0.8328, 0.5004, 0.0553], ["Si", 0.9995, 0.8334, 0.0556], ["Si", 0.9994, 0.3333, 0.056], ["C", 0.1667, 0.5, 0.0697], ["C", 0.3333, 0.8333, 0.0697], ["C", 0.1667, 1.0, 0.0697], ["C", 0.3333, 0.3333, 0.0697], ["C", 0.5, 0.6667, 0.0697], ["C", 0.5, 0.1667, 0.0697], ["C", 0.6667, 0.5, 0.0697], ["C", 0.8333, 0.8333, 0.0697], ["C", 0.6667, 1.0, 0.0697], ["C", 0.8333, 0.3333, 0.0697], ["C", 0.0, 0.6667, 0.0697], ["C", 0.0, 0.1667, 0.0697], ["Si", 0.1667, 0.5, 0.1117], ["Si", 0.3333, 0.8333, 0.1117], ["Si", 0.1667, 1.0, 0.1117], ["Si", 0.3333, 0.3333, 0.1117], ["Si", 0.5, 0.6667, 0.1117], ["Si", 0.5, 0.1667, 0.1117], ["Si", 0.6667, 0.5, 0.1117], ["Si", 0.8333, 0.8333, 0.1117], ["Si", 0.6667, 1.0, 0.1117], ["Si", 0.8333, 0.3333, 0.1117], ["Si", 0.0, 0.6667, 0.1117], ["Si", 0.0, 0.1667, 0.1117], ["C", 0.1667, 0.6667, 0.1257], ["C", 0.3333, 0.0, 0.1257], ["C", 0.1667, 0.1667, 0.1257], ["C", 0.3333, 0.5, 0.1257], ["C", 0.5, 0.8333, 0.1257], ["C", 0.5, 0.3333, 0.1257], ["C", 0.6667, 0.6667, 0.1257], ["C", 0.8333, 0.0, 0.1257], ["C", 0.6667, 0.1667, 0.1257], ["C", 0.8333, 0.5, 0.1257], ["C", 0.0, 0.8333, 0.1257], ["C", 0.0, 0.3333, 0.1257], ["Si", 0.1667, 0.6667, 0.1675], ["Si", 0.3333, 0.0, 0.1675], ["Si", 0.1667, 0.1667, 0.1675], ["Si", 0.3333, 0.5, 0.1675], ["Si", 0.5, 0.8333, 0.1675], ["Si", 0.5, 0.3333, 0.1675], ["Si", 0.6667, 0.6667, 0.1675], ["Si", 0.8333, 0.0, 0.1675], ["Si", 0.6667, 0.1667, 0.1675], ["Si", 0.8333, 0.5, 0.1675], ["Si", 0.0, 0.8333, 0.1675], ["Si", 0.0, 0.3333, 0.1675], ["C", 1.0, 0.5, 0.1813], ["C", 0.1667, 0.8333, 0.1813], ["C", 0.0, 0.0, 0.1813], ["C", 0.1667, 0.3333, 0.1813], ["C", 0.3333, 0.6667, 0.1813], ["C", 0.3333, 0.1667, 0.1813], ["C", 0.5, 0.5, 0.1813], ["C", 0.6667, 0.8333, 0.1813], ["C", 0.5, 1.0, 0.1813], ["C", 0.6667, 0.3333, 0.1813], ["C", 0.8333, 0.6667, 0.1813], ["C", 0.8333, 0.1667, 0.1813], ["Si", 1.0, 0.5, 0.2233], ["Si", 0.1667, 0.8333, 0.2233], ["Si", 0.0, 0.0, 0.2233], ["Si", 0.1667, 0.3333, 0.2233], ["Si", 0.3333, 0.6667, 0.2233], ["Si", 0.3333, 0.1667, 0.2233], ["Si", 0.5, 0.5, 0.2233], ["Si", 0.6667, 0.8333, 0.2233], ["Si", 0.5, 1.0, 0.2233], ["Si", 0.6667, 0.3333, 0.2233], ["Si", 0.8333, 0.6667, 0.2233], ["Si", 0.8333, 0.1667, 0.2233], ["C", 0.1667, 0.6667, 0.2373], ["C", 0.3333, 0.0, 0.2373], ["C", 0.1667, 0.1667, 0.2373], ["C", 0.3333, 0.5, 0.2373], ["C", 0.5, 0.8333, 0.2373], ["C", 0.5, 0.3333, 0.2373], ["C", 0.6667, 0.6667, 0.2373], ["C", 0.8333, 0.0, 0.2373], ["C", 0.6667, 0.1667, 0.2373], ["C", 0.8333, 0.5, 0.2373], ["C", 0.0, 0.8333, 0.2373], ["C", 0.0, 0.3333, 0.2373], ["H", 0.1667, 0.6667, 0.2611], ["H", 0.3333, 0.0, 0.2611], ["H", 0.1667, 0.1667, 0.2611], ["H", 0.3333, 0.5, 0.2611], ["H", 0.5, 0.8333, 0.2611], ["H", 0.5, 0.3333, 0.2611], ["H", 0.6667, 0.6667, 0.2611], ["H", 0.8333, 0.0, 0.2611], ["H", 0.6667, 0.1667, 0.2611], ["H", 0.8333, 0.5, 0.2611], ["H", 0.0, 0.8333, 0.2611], ["H", 0.0, 0.3333, 0.2611], ["O", 0.9607, 0.9253, 0.8582], ["O", 0.6157, 0.7104, 0.7648], ["O", 0.36, 0.799, 0.7949], ["O", 0.1278, 0.3884, 0.7978], ["O", 0.1455, 0.4628, 0.9126], ["Ti", 0.9264, 0.7912, 0.8855], ["O", 0.9172, 0.1787, 0.8327], ["O", 0.0801, 0.9029, 0.7034], ["O", 0.0376, 0.2034, 0.7499], ["O", 0.5275, 0.0083, 0.9643], ["Ti", 0.8222, 0.4491, 0.6699], ["O", 0.0869, 0.7468, 0.7583], ["Ti", 0.4741, 0.0245, 0.8842], ["O", 0.9051, 0.4153, 0.7539], ["O", 0.348, 0.197, 0.9629], ["O", 0.9179, 0.5869, 0.7014], ["O", 0.0073, 0.4971, 0.964], ["O", 0.5172, 0.8505, 0.7432], ["Ti", 0.8608, 0.5055, 0.7879], ["O", 0.2231, 0.0896, 0.7522], ["O", 0.3466, 0.3354, 0.9086], ["O", 1.0, 0.6596, 0.9032], ["O", 0.789, 0.0147, 0.7001], ["O", 0.6484, 0.4979, 0.9175], ["O", 0.5218, 0.8729, 0.6887], ["Ti", 0.1789, 0.3346, 0.6839], ["O", 0.3783, 0.3657, 0.7819], ["Ti", 0.1758, 0.0229, 0.6712], ["O", 0.6487, 0.8227, 0.9636], ["O", 0.1592, 0.8813, 0.8188], ["Ti", 0.0277, 0.3745, 0.8315], ["O", 0.7725, 0.6158, 0.807], ["Ti", 0.7393, 0.4149, 0.7278], ["O", 0.9718, 0.4852, 0.6441], ["O", 0.6386, 0.7062, 0.7012], ["O", 0.5099, 0.9945, 0.6437], ["O", 0.1768, 0.1574, 0.8239], ["O", 0.1564, 0.8266, 0.9641], ["Ti", 0.2766, 0.0584, 0.8302], ["O", 0.1579, 0.3396, 0.6439], ["O", 0.8255, 0.8278, 0.9127], ["O", 0.5285, 0.6992, 0.9168], ["Ti", 0.5072, 0.8143, 0.8283], ["O", 0.3405, 0.8586, 0.914], ["Ga", 0.6634, 0.6298, 0.6681], ["Ti", 0.4174, 0.7001, 0.7679], ["O", 0.8195, 0.6477, 0.6456], ["O", 0.1868, 0.395, 0.8536], ["O", 0.8322, 0.1882, 0.9629], ["O", 0.3288, 0.1889, 0.6416], ["Ti", 0.6177, 0.1554, 0.8188], ["O", 0.3292, 0.0495, 0.8676], ["O", 0.7764, 0.3134, 0.6975], ["Ti", 0.1916, 0.3429, 0.8942], ["Ti", 0.9728, 0.0404, 0.8265], ["Ti", 0.0611, 0.0595, 0.7342], ["O", 0.6519, 0.332, 0.6436], ["O", 0.4166, 0.615, 0.8083], ["Ti", 0.4967, 0.822, 0.9368], ["O", 0.6163, 0.0125, 0.9126], ["O", 0.3649, 0.3856, 0.6912], ["O", 0.6812, 0.836, 0.6441], ["Ga", 0.1708, 0.7533, 0.794], ["O", 0.1019, 0.9311, 0.9098], ["O", 0.7929, 0.5793, 0.7544], ["O", 0.9999, 0.0067, 0.9645], ["O", 0.0296, 0.5694, 0.8079], ["O", 0.1117, 0.1444, 0.6949], ["O", 0.3331, 0.6817, 0.6445], ["O", 0.8295, 0.3337, 0.917], ["O", 0.5733, 0.2905, 0.7457], ["Ti", 0.0764, 0.7394, 0.7182], ["O", 0.203, 0.8724, 0.6465], ["Ti", 0.7917, 0.7476, 0.7722], ["O", 0.889, 0.9132, 0.798], ["O", 0.6384, 0.7585, 0.8426], ["Ti", 0.009, 0.3575, 0.9412], ["Ti", 0.6609, 0.1698, 0.9376], ["O", 0.9336, 0.4378, 0.861], ["Ti", 0.3225, 0.4169, 0.8138], ["O", 0.7902, 0.6058, 0.8684], ["Ga", 0.4034, 0.2212, 0.7665], ["Ti", 0.072, 0.3916, 0.7496], ["Ti", 0.476, 0.325, 0.9341], ["Ti", 0.1607, 0.8087, 0.9252], ["O", 0.4442, 0.8676, 0.8591], ["O", 0.87, 0.8875, 0.7412], ["O", 0.4393, 0.1394, 0.8034], ["Ti", 0.6556, 0.5996, 0.8396], ["O", 0.4808, 0.441, 0.8393], ["O", 0.0342, 0.0032, 0.6439], ["O", 0.2341, 0.7574, 0.7002], ["O", 0.1362, 0.3291, 0.9642], ["O", 0.3503, 0.6987, 0.9632], ["O", 0.0294, 0.1807, 0.9085], ["Ga", 0.9904, 0.0108, 0.9259], ["Ti", 0.6909, 0.9935, 0.6669], ["O", 0.6128, 0.1648, 0.8579], ["O", 0.2508, 0.5636, 0.7525], ["Ti", 0.6724, 0.8525, 0.7239], ["O", 0.5112, 0.4997, 0.9631], ["O", 0.6258, 0.9928, 0.8113], ["Ti", 0.4638, 0.3057, 0.6737], ["O", 0.7606, 0.3319, 0.8061], ["O", 0.8154, 0.1503, 0.6433], ["O", 0.0951, 0.4025, 0.709], ["O", 0.3657, 0.1283, 0.69], ["O", 0.6483, 0.4567, 0.6909], ["Ti", 0.6623, 0.6529, 0.9372], ["O", 0.5119, 0.4989, 0.6437], ["Ti", 0.3587, 0.8287, 0.6691], ["O", 0.5197, 0.1889, 0.9149], ["O", 0.6439, 0.312, 0.9637], ["O", 0.8117, 0.6766, 0.9635], ["Ti", 0.8539, 0.4771, 0.8899]]}, "structure_after_r2scan": {"lattice_angstrom": [[9.228, 5.328, 0.0], [-9.228, 5.328, 0.0], [0.0, 0.0, 45.094]], "sites_fractional": [["Si", 0.9973, 0.4968, 0.6078], ["Si", 0.1723, 0.8373, 0.609], ["Si", 0.0053, 0.9993, 0.6079], ["Si", 0.166, 0.3327, 0.608], ["Si", 0.3361, 0.6675, 0.6078], ["Si", 0.3332, 0.1695, 0.6057], ["Si", 0.5022, 0.4989, 0.6078], ["Si", 0.6705, 0.8344, 0.6071], ["Si", 0.5034, 0.0005, 0.6069], ["Si", 0.6635, 0.3296, 0.6067], ["Si", 0.8322, 0.6617, 0.609], ["Si", 0.8335, 0.1654, 0.6073], ["C", 0.167, 0.6668, 0.5953], ["C", 0.3359, 0.0018, 0.5937], ["C", 0.1661, 0.1674, 0.5931], ["C", 0.3347, 0.4997, 0.5948], ["C", 0.5024, 0.833, 0.5934], ["C", 0.5003, 0.3336, 0.5928], ["C", 0.6686, 0.6665, 0.5943], ["C", 0.8378, 0.0002, 0.594], ["C", 0.6678, 0.1662, 0.5931], ["C", 0.8319, 0.4978, 0.5937], ["C", 0.001, 0.8295, 0.5952], ["C", 0.0004, 0.3327, 0.594], ["Si", 0.1664, 0.6668, 0.5525], ["Si", 0.3337, 0.0001, 0.5518], ["Si", 0.166, 0.1668, 0.5516], ["Si", 0.3336, 0.4999, 0.5523], ["Si", 0.5005, 0.8331, 0.5518], ["Si", 0.5, 0.3335, 0.5514], ["Si", 0.6671, 0.6666, 0.5522], ["Si", 0.8345, 0.0001, 0.552], ["Si", 0.6668, 0.1665, 0.5516], ["Si", 0.833, 0.4997, 0.552], ["Si", 1.0, 0.8321, 0.5525], ["Si", 0.9999, 0.333, 0.552], ["C", 0.1667, 0.5, 0.538], ["C", 0.3333, 0.8333, 0.538], ["C", 0.1667, 1.0, 0.538], ["C", 0.3333, 0.3333, 0.538], ["C", 0.5, 0.6667, 0.538], ["C", 0.5, 0.1667, 0.538], ["C", 0.6667, 0.5, 0.538], ["C", 0.8333, 0.8333, 0.538], ["C", 0.6667, 1.0, 0.538], ["C", 0.8333, 0.3333, 0.538], ["C", 0.0, 0.6667, 0.538], ["C", 0.0, 0.1667, 0.538], ["Si", 0.1667, 0.5, 0.496], ["Si", 0.3333, 0.8333, 0.496], ["Si", 0.1667, 1.0, 0.496], ["Si", 0.3333, 0.3333, 0.496], ["Si", 0.5, 0.6667, 0.496], ["Si", 0.5, 0.1667, 0.496], ["Si", 0.6667, 0.5, 0.496], ["Si", 0.8333, 0.8333, 0.496], ["Si", 0.6667, 1.0, 0.496], ["Si", 0.8333, 0.3333, 0.496], ["Si", 0.0, 0.6667, 0.496], ["Si", 0.0, 0.1667, 0.496], ["C", 0.1667, 0.6667, 0.4821], ["C", 0.3333, 0.0, 0.4821], ["C", 0.1667, 0.1667, 0.4821], ["C", 0.3333, 0.5, 0.4821], ["C", 0.5, 0.8333, 0.4821], ["C", 0.5, 0.3333, 0.4821], ["C", 0.6667, 0.6667, 0.4821], ["C", 0.8333, 0.0, 0.4821], ["C", 0.6667, 0.1667, 0.4821], ["C", 0.8333, 0.5, 0.4821], ["C", 0.0, 0.8333, 0.4821], ["C", 0.0, 0.3333, 0.4821], ["Si", 0.1667, 0.6667, 0.4402], ["Si", 0.3333, 0.0, 0.4402], ["Si", 0.1667, 0.1667, 0.4402], ["Si", 0.3333, 0.5, 0.4402], ["Si", 0.5, 0.8333, 0.4402], ["Si", 0.5, 0.3333, 0.4402], ["Si", 0.6667, 0.6667, 0.4402], ["Si", 0.8333, 0.0, 0.4402], ["Si", 0.6667, 0.1667, 0.4402], ["Si", 0.8333, 0.5, 0.4402], ["Si", 0.0, 0.8333, 0.4402], ["Si", 0.0, 0.3333, 0.4402], ["C", 1.0, 0.5, 0.4264], ["C", 0.1667, 0.8333, 0.4264], ["C", 0.0, 0.0, 0.4264], ["C", 0.1667, 0.3333, 0.4264], ["C", 0.3333, 0.6667, 0.4264], ["C", 0.3333, 0.1667, 0.4264], ["C", 0.5, 0.5, 0.4264], ["C", 0.6667, 0.8333, 0.4264], ["C", 0.5, 1.0, 0.4264], ["C", 0.6667, 0.3333, 0.4264], ["C", 0.8333, 0.6667, 0.4264], ["C", 0.8333, 0.1667, 0.4264], ["Si", 1.0, 0.5, 0.3844], ["Si", 0.1667, 0.8333, 0.3844], ["Si", 0.0, 0.0, 0.3844], ["Si", 0.1667, 0.3333, 0.3844], ["Si", 0.3333, 0.6667, 0.3844], ["Si", 0.3333, 0.1667, 0.3844], ["Si", 0.5, 0.5, 0.3844], ["Si", 0.6667, 0.8333, 0.3844], ["Si", 0.5, 1.0, 0.3844], ["Si", 0.6667, 0.3333, 0.3844], ["Si", 0.8333, 0.6667, 0.3844], ["Si", 0.8333, 0.1667, 0.3844], ["C", 0.1667, 0.6667, 0.3704], ["C", 0.3333, 0.0, 0.3704], ["C", 0.1667, 0.1667, 0.3704], ["C", 0.3333, 0.5, 0.3704], ["C", 0.5, 0.8333, 0.3704], ["C", 0.5, 0.3333, 0.3704], ["C", 0.6667, 0.6667, 0.3704], ["C", 0.8333, 0.0, 0.3704], ["C", 0.6667, 0.1667, 0.3704], ["C", 0.8333, 0.5, 0.3704], ["C", 0.0, 0.8333, 0.3704], ["C", 0.0, 0.3333, 0.3704], ["H", 0.1667, 0.6667, 0.3467], ["H", 0.3333, 0.0, 0.3467], ["H", 0.1667, 0.1667, 0.3467], ["H", 0.3333, 0.5, 0.3467], ["H", 0.5, 0.8333, 0.3467], ["H", 0.5, 0.3333, 0.3467], ["H", 0.6667, 0.6667, 0.3467], ["H", 0.8333, 0.0, 0.3467], ["H", 0.6667, 0.1667, 0.3467], ["H", 0.8333, 0.5, 0.3467], ["H", 0.0, 0.8333, 0.3467], ["H", 0.0, 0.3333, 0.3467], ["Si", 0.0003, 0.5012, 0.0006], ["Si", 0.1645, 0.8325, 0.0009], ["Si", 0.9987, 0.9997, 0.9996], ["Si", 0.1619, 0.3312, 0.0003], ["Si", 0.3338, 0.6702, 0.9995], ["Si", 0.3338, 0.1699, 0.9992], ["Si", 0.4989, 0.4981, 0.0003], ["Si", 0.6631, 0.8315, 0.0004], ["Si", 0.5024, 0.0003, 0.0008], ["Si", 0.6622, 0.3299, 0.9999], ["Si", 0.829, 0.6676, 0.9994], ["Si", 0.8318, 0.1682, 0.0005], ["C", 0.1663, 0.667, 0.0141], ["C", 0.3334, 0.0011, 0.0128], ["C", 0.1658, 0.1664, 0.0135], ["C", 0.3314, 0.5, 0.0126], ["C", 0.4991, 0.8335, 0.0147], ["C", 0.4992, 0.3334, 0.0144], ["C", 0.6637, 0.666, 0.0144], ["C", 0.8316, 0.0001, 0.0131], ["C", 0.6664, 0.1673, 0.0146], ["C", 0.8313, 0.4999, 0.0125], ["C", 0.9979, 0.8328, 0.0137], ["C", 0.9979, 0.3337, 0.0147], ["Si", 0.1667, 0.6665, 0.0559], ["Si", 0.3334, 0.0004, 0.0554], ["Si", 0.1667, 0.1666, 0.0555], ["Si", 0.333, 0.5001, 0.0553], ["Si", 0.4998, 0.8331, 0.0561], ["Si", 0.4999, 0.3333, 0.0559], ["Si", 0.666, 0.6664, 0.0559], ["Si", 0.8328, 1.0, 0.0555], ["Si", 0.6668, 0.1668, 0.0561], ["Si", 0.8327, 0.4998, 0.0553], ["Si", 0.9993, 0.8331, 0.0556], ["Si", 0.9993, 0.3332, 0.0561], ["C", 0.1667, 0.5, 0.0697], ["C", 0.3333, 0.8333, 0.0697], ["C", 0.1667, 1.0, 0.0697], ["C", 0.3333, 0.3333, 0.0697], ["C", 0.5, 0.6667, 0.0697], ["C", 0.5, 0.1667, 0.0697], ["C", 0.6667, 0.5, 0.0697], ["C", 0.8333, 0.8333, 0.0697], ["C", 0.6667, 1.0, 0.0697], ["C", 0.8333, 0.3333, 0.0697], ["C", 0.0, 0.6667, 0.0697], ["C", 0.0, 0.1667, 0.0697], ["Si", 0.1667, 0.5, 0.1117], ["Si", 0.3333, 0.8333, 0.1117], ["Si", 0.1667, 1.0, 0.1117], ["Si", 0.3333, 0.3333, 0.1117], ["Si", 0.5, 0.6667, 0.1117], ["Si", 0.5, 0.1667, 0.1117], ["Si", 0.6667, 0.5, 0.1117], ["Si", 0.8333, 0.8333, 0.1117], ["Si", 0.6667, 1.0, 0.1117], ["Si", 0.8333, 0.3333, 0.1117], ["Si", 0.0, 0.6667, 0.1117], ["Si", 0.0, 0.1667, 0.1117], ["C", 0.1667, 0.6667, 0.1257], ["C", 0.3333, 0.0, 0.1257], ["C", 0.1667, 0.1667, 0.1257], ["C", 0.3333, 0.5, 0.1257], ["C", 0.5, 0.8333, 0.1257], ["C", 0.5, 0.3333, 0.1257], ["C", 0.6667, 0.6667, 0.1257], ["C", 0.8333, 0.0, 0.1257], ["C", 0.6667, 0.1667, 0.1257], ["C", 0.8333, 0.5, 0.1257], ["C", 0.0, 0.8333, 0.1257], ["C", 0.0, 0.3333, 0.1257], ["Si", 0.1667, 0.6667, 0.1675], ["Si", 0.3333, 0.0, 0.1675], ["Si", 0.1667, 0.1667, 0.1675], ["Si", 0.3333, 0.5, 0.1675], ["Si", 0.5, 0.8333, 0.1675], ["Si", 0.5, 0.3333, 0.1675], ["Si", 0.6667, 0.6667, 0.1675], ["Si", 0.8333, 0.0, 0.1675], ["Si", 0.6667, 0.1667, 0.1675], ["Si", 0.8333, 0.5, 0.1675], ["Si", 0.0, 0.8333, 0.1675], ["Si", 0.0, 0.3333, 0.1675], ["C", 1.0, 0.5, 0.1813], ["C", 0.1667, 0.8333, 0.1813], ["C", 0.0, 0.0, 0.1813], ["C", 0.1667, 0.3333, 0.1813], ["C", 0.3333, 0.6667, 0.1813], ["C", 0.3333, 0.1667, 0.1813], ["C", 0.5, 0.5, 0.1813], ["C", 0.6667, 0.8333, 0.1813], ["C", 0.5, 1.0, 0.1813], ["C", 0.6667, 0.3333, 0.1813], ["C", 0.8333, 0.6667, 0.1813], ["C", 0.8333, 0.1667, 0.1813], ["Si", 1.0, 0.5, 0.2233], ["Si", 0.1667, 0.8333, 0.2233], ["Si", 0.0, 0.0, 0.2233], ["Si", 0.1667, 0.3333, 0.2233], ["Si", 0.3333, 0.6667, 0.2233], ["Si", 0.3333, 0.1667, 0.2233], ["Si", 0.5, 0.5, 0.2233], ["Si", 0.6667, 0.8333, 0.2233], ["Si", 0.5, 1.0, 0.2233], ["Si", 0.6667, 0.3333, 0.2233], ["Si", 0.8333, 0.6667, 0.2233], ["Si", 0.8333, 0.1667, 0.2233], ["C", 0.1667, 0.6667, 0.2373], ["C", 0.3333, 0.0, 0.2373], ["C", 0.1667, 0.1667, 0.2373], ["C", 0.3333, 0.5, 0.2373], ["C", 0.5, 0.8333, 0.2373], ["C", 0.5, 0.3333, 0.2373], ["C", 0.6667, 0.6667, 0.2373], ["C", 0.8333, 0.0, 0.2373], ["C", 0.6667, 0.1667, 0.2373], ["C", 0.8333, 0.5, 0.2373], ["C", 0.0, 0.8333, 0.2373], ["C", 0.0, 0.3333, 0.2373], ["H", 0.1667, 0.6667, 0.2611], ["H", 0.3333, 0.0, 0.2611], ["H", 0.1667, 0.1667, 0.2611], ["H", 0.3333, 0.5, 0.2611], ["H", 0.5, 0.8333, 0.2611], ["H", 0.5, 0.3333, 0.2611], ["H", 0.6667, 0.6667, 0.2611], ["H", 0.8333, 0.0, 0.2611], ["H", 0.6667, 0.1667, 0.2611], ["H", 0.8333, 0.5, 0.2611], ["H", 0.0, 0.8333, 0.2611], ["H", 0.0, 0.3333, 0.2611], ["O", 0.9694, 0.8782, 0.8576], ["O", 0.61, 0.665, 0.7675], ["O", 0.3671, 0.769, 0.7956], ["O", 0.1147, 0.3522, 0.7974], ["O", 0.1269, 0.4306, 0.9108], ["Ti", 0.9214, 0.7518, 0.8868], ["O", 0.916, 0.1151, 0.8333], ["O", 0.0787, 0.8863, 0.7022], ["O", 0.0393, 0.1762, 0.7494], ["O", 0.5267, 0.0027, 0.9646], ["Ti", 0.8233, 0.4336, 0.6689], ["O", 0.1246, 0.7527, 0.7544], ["Ti", 0.4788, 0.0031, 0.8843], ["O", 0.9065, 0.3854, 0.7534], ["O", 0.3467, 0.1886, 0.9631], ["O", 0.9171, 0.5614, 0.7016], ["O", 0.0109, 0.4991, 0.9637], ["O", 0.529, 0.8253, 0.745], ["Ti", 0.8585, 0.4707, 0.7891], ["O", 0.2318, 0.0722, 0.7511], ["O", 0.3426, 0.3195, 0.9091], ["O", 0.0055, 0.6304, 0.9027], ["O", 0.7958, 0.0037, 0.6994], ["O", 0.6372, 0.4885, 0.9181], ["O", 0.5266, 0.8777, 0.6898], ["Ti", 0.1842, 0.3196, 0.6838], ["O", 0.3761, 0.3352, 0.7826], ["Ti", 0.1746, 0.0099, 0.6695], ["O", 0.6474, 0.8168, 0.9639], ["O", 0.1863, 0.8766, 0.8172], ["Ti", 0.0083, 0.3104, 0.8305], ["O", 0.7497, 0.5554, 0.8073], ["Ti", 0.7563, 0.3926, 0.7274], ["O", 0.9751, 0.4809, 0.6439], ["O", 0.6388, 0.6934, 0.7005], ["O", 0.5105, 0.993, 0.6433], ["O", 0.1877, 0.1315, 0.8237], ["O", 0.1598, 0.8227, 0.9645], ["Ti", 0.3039, 0.0507, 0.8299], ["O", 0.1611, 0.3327, 0.6442], ["O", 0.8227, 0.8034, 0.9117], ["O", 0.5255, 0.6896, 0.9174], ["Ti", 0.5074, 0.78, 0.8299], ["O", 0.342, 0.8445, 0.914], ["Ga", 0.6626, 0.6067, 0.6692], ["Ti", 0.4252, 0.6693, 0.7686], ["O", 0.82, 0.6396, 0.6458], ["O", 0.1775, 0.35, 0.8525], ["O", 0.8324, 0.186, 0.9634], ["O", 0.3263, 0.1783, 0.6419], ["Ti", 0.6335, 0.123, 0.8178], ["O", 0.3348, 0.0298, 0.8682], ["O", 0.7752, 0.2901, 0.6961], ["Ti", 0.1826, 0.3122, 0.8937], ["Ti", 0.9885, 0.9941, 0.8263], ["Ti", 0.0668, 0.0351, 0.7333], ["O", 0.6513, 0.3235, 0.6433], ["O", 0.4095, 0.5788, 0.8103], ["Ti", 0.4969, 0.8134, 0.9377], ["O", 0.6166, 0.0004, 0.9133], ["O", 0.3685, 0.3683, 0.692], ["O", 0.681, 0.8424, 0.6438], ["Ga", 0.1863, 0.746, 0.7913], ["O", 0.0964, 0.895, 0.9106], ["O", 0.8192, 0.565, 0.7551], ["O", 0.9976, 0.0018, 0.9641], ["O", 0.0303, 0.5711, 0.804], ["O", 0.1166, 0.1295, 0.6951], ["O", 0.3417, 0.6817, 0.6442], ["O", 0.828, 0.3144, 0.9163], ["O", 0.5902, 0.278, 0.7472], ["Ti", 0.0819, 0.7247, 0.7161], ["O", 0.2011, 0.8652, 0.6459], ["Ti", 0.7908, 0.713, 0.7713], ["O", 0.9025, 0.8641, 0.798], ["O", 0.635, 0.7159, 0.8435], ["Ti", 0.0068, 0.3517, 0.9429], ["Ti", 0.6561, 0.1611, 0.9381], ["O", 0.9479, 0.407, 0.8586], ["Ti", 0.3161, 0.3819, 0.8148], ["O", 0.7883, 0.563, 0.8689], ["Ga", 0.4138, 0.2016, 0.7656], ["Ti", 0.0756, 0.3645, 0.7499], ["Ti", 0.4747, 0.315, 0.9345], ["Ti", 0.161, 0.7802, 0.9268], ["O", 0.4482, 0.8419, 0.8601], ["O", 0.8652, 0.8635, 0.7414], ["O", 0.4636, 0.1244, 0.8022], ["Ti", 0.646, 0.5536, 0.8405], ["O", 0.4692, 0.3968, 0.8406], ["O", 0.0329, 0.9968, 0.6437], ["O", 0.2341, 0.7382, 0.6977], ["O", 0.1366, 0.3242, 0.9643], ["O", 0.3453, 0.6921, 0.9634], ["O", 0.0313, 0.1415, 0.9046], ["Ga", 0.9894, 0.981, 0.9257], ["Ti", 0.6942, 0.9944, 0.6666], ["O", 0.6193, 0.1374, 0.8565], ["O", 0.258, 0.5329, 0.7535], ["Ti", 0.6832, 0.8438, 0.7228], ["O", 0.5072, 0.4918, 0.9636], ["O", 0.6311, 0.9539, 0.812], ["Ti", 0.4666, 0.2884, 0.6737], ["O", 0.8024, 0.2895, 0.808], ["O", 0.8181, 0.1524, 0.6434], ["O", 0.0985, 0.3826, 0.7095], ["O", 0.3702, 0.1112, 0.6893], ["O", 0.6512, 0.4407, 0.6912], ["Ti", 0.6571, 0.6423, 0.938], ["O", 0.5115, 0.4907, 0.6441], ["Ti", 0.3669, 0.8277, 0.6684], ["O", 0.521, 0.1789, 0.9145], ["O", 0.6426, 0.3056, 0.9636], ["O", 0.811, 0.6705, 0.9636], ["Ti", 0.8696, 0.4502, 0.8872]]}, "definitions": "The barrier for holes is the channel's valence edge less the insulator's, and that for electrons is the insulator's conduction edge less the channel's. By our own rule, the glass's valence edge passes over one filled level for every 20 anions, which in oxides usually puts it 0.2 to 0.7 eV under the highest, and with nitrogen can put it further. Its conduction edge passes over up to as many empty levels that are spread over fewer than ten atoms.", "run_times": ["r²SCAN and HSE06 on the channel's crystal (8 atoms): 8 s on 16 vCPUs (Intel Xeon).", "melt, quench and vibrations of the glass with PET-MAD, 6 runs (106 atoms): 951 to 2,328 s each on 4 vCPUs (AMD EPYC, Intel Xeon).", "r²SCAN relaxation of the glass in the DFT code, 6 runs (106 atoms): 289 to 1,192 s each on 16 vCPUs (AMD EPYC, Intel Xeon).", "levels of the glass in the DFT code, once with HSE06 and twice with dielectric-dependent PBE0, 6 runs (106 atoms): 273 to 682 s each on 16 vCPUs (AMD EPYC, Intel Xeon).", "melt and quench of the insulator on the channel with PET-MAD, 10 runs (283 atoms): 1,093 to 3,606 s each on 16 vCPUs (AMD EPYC).", "r²SCAN relaxation of the stack in the DFT code, 10 runs (379 atoms): 223 to 860 s each on 16 vCPUs (Intel Xeon)."]}